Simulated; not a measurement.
{"material": "amorphous SiO₂/largely crystalline HfO₂ with an oxide layer of 75% Ba and 25% Dy", "family": "dipole layers between amorphous silica and largely crystalline hafnia", "design": {"dopant": "Ba", "codopant": "Dy", "share": 25}, "added_cations_1e14_per_cm2": {"Ba": 5.44, "Dy": 1.81}, "method": "Learned potentials made this structure. NEP89 quenched the two films, and PET-MAD relaxed them, and then, with every mass set to 25 u, melted the middle of the stack at 5000 K, held it at 3200 K for 4.5 ps, cooled it to 1400 K in 9 ps and then to 100 K, and relaxed it. r²SCAN in our DFT code at 500 eV (PAW, Γ point, dipole correction) then relaxed it for up to 12 steps, towards 0.12 eV/Å. Atoms tagged 0 stayed where the potentials put them, and those tagged 2 moved as one body. The undoped stacks' and crystalline oxides' values were calculated beforehand in our DFT code, with the same PAW files. A threshold shift is the vacuum step of a blank, which is the same stack with a layer of HfO₂, less this stack's. The learned potential is poor for open 4f shells, so it melted Y in place of Dy, and only the DFT relaxation tells the two apart. There Dy is trivalent, with its 4f electrons held in the core, so their levels are left out of the gap.", "check_against_measurements": "This method missed its check: for six elements, differences between mean shifts were 0.32 V off, where 0.25 was allowed and predicting no change gives 0.44. That supports a large change's direction, and not its size. The other quantities are unchecked. No measured shift was compared for Ba. Measured with Dy alone, in other stacks: about −0.25 V from a 1 nm cap, of which an unknown share reached the interface (Van Elshocht et al., Journal of Vacuum Science and Technology B 27, 209, 2009).", "limits": "There is no silicon channel, gate metal or fixed charge, and the layer was put at the interface by hand. The potentials have no explicit long-range electrostatics. PET-MAD's energies favour large dipoles more than r²SCAN's do, so it probably exaggerates differences between layers. The slab's free faces can set its gap. The melt's height is fixed by an assumed volume for each oxide, which the added thickness mostly repeats.", "note": "This is one small glass. Its step scatters from glass to glass by 0.6 to 1.2 V, depending on the layer, so only the mean of many is a prediction. A state's shares are as our DFT code divides it among the atoms, and another division would give other shares.", "caution": "Some of these results are doubtful; see the notes after them.", "zero_of_the_shifts": "The blank only adds HfO₂ to HfO₂, which should shift nothing, yet its vacuum step lies 0.26 ± 0.05 V from that of the stack with no layer, for an unknown cause. So the zero of these shifts is unsure by about that much, and those from the blank were mostly more negative than the measured ones.", "threshold_shift_of_all_cells_V": {"mean": -1.202, "standard_error": 0.08, "cells": 128, "mean_from_the_stack_with_no_layer": -0.937}, "r2SCAN": {"vacuum_step_hafnia_less_silica_eV": 0.329, "slab_gap_eV": 3.756, "highest_filled_state_shares": {"O": 0.95, "Si": 0.0, "Hf": 0.04, "Dy": 0.0, "Ba": 0.0}, "lowest_empty_state_shares": {"O": 0.72, "Si": 0.2, "Hf": 0.01, "Dy": 0.01, "Ba": 0.06}, "threshold_shift_V": -1.989, "largest_force_left_eV_per_angstrom": 0.094, "dopants": {"Ba": {"effective_coordination_number": 5.6, "oxygen_bond_angstrom": 2.733, "share_of_its_oxygens_on_Si": 0.37, "share_of_its_oxygens_on_Hf": 0.67}, "Dy": {"effective_coordination_number": 4.82, "oxygen_bond_angstrom": 2.227, "share_of_its_oxygens_on_Si": 0.82, "share_of_its_oxygens_on_Hf": 0.36}}, "Si_O_Si_bridges": 42, "oxygens_on_one_Si": 12, "O_O_bonds": 0}, "structure_from_the_learned_potentials": {"cell_angstrom": [10.5, 10.5, 29.0], "elements": "O O O O O O Si O O O O Si O Si O O O O O O Si Si O O O Si O O Si Si O O Si O O O Si Si O O O Si O Si O Si O O O O O Si Si Si O O Si Si O Si O Si O Si O O O Si O O O Si O Hf Hf O O Hf O Hf Hf O O Hf O O Hf O O O O O Hf Hf Hf O O O O O O Hf O Hf O O O Hf O Hf O Hf Hf Hf O O Hf O O O O O O Hf O O O O O O O O Hf O O O Hf Hf O O Hf Hf O O Dy O Ba O O O O Ba Ba Ba O O Ba Dy O Ba O", "tags": "01110010100100101010101110010100001011001011010001100111001001001101110112221122112222222111111122212222122211122111112121111222112112212122211111111111111111111", "positions_angstrom": [[5.513, 0.102, 5.339], [9.735, 0.497, 9.571], [3.832, 5.873, 15.425], [6.339, 7.152, 10.14], [1.048, 9.253, 6.103], [4.401, 6.578, 8.228], [4.347, 3.568, 9.513], [0.268, 1.223, 5.298], [6.369, 1.11, 12.56], [9.171, 1.807, 7.284], [7.974, 6.078, 5.17], [7.497, 1.807, 16.479], [6.774, 4.021, 6.148], [9.333, 6.546, 7.912], [6.134, 9.011, 12.054], [2.059, 8.61, 8.417], [9.919, 8.601, 10.901], [5.366, 3.629, 8.23], [9.495, 6.47, 9.515], [2.837, 3.448, 8.79], [5.154, 7.651, 9.154], [8.251, 4.642, 5.949], [4.549, 4.96, 10.413], [10.2, 6.001, 11.929], [5.958, 4.176, 12.57], [6.03, 10.327, 8.354], [4.247, 4.987, 6.186], [6.413, 0.096, 9.917], [10.263, 1.562, 8.437], [2.419, 8.384, 9.954], [8.074, 7.434, 7.357], [4.642, 2.486, 5.931], [9.298, 1.867, 5.664], [9.106, 3.44, 5.227], [0.268, 0.422, 12.044], [2.879, 0.58, 5.838], [6.721, 10.443, 11.524], [0.334, 4.513, 12.377], [4.71, 0.629, 7.813], [7.489, 8.835, 5.243], [2.941, 0.664, 12.821], [4.408, 0.924, 6.223], [1.518, 7.124, 10.452], [1.879, 0.529, 11.658], [7.22, 0.104, 7.3], [4.705, 5.078, 12.062], [5.75, 8.758, 8.116], [9.016, 5.047, 7.338], [2.831, 7.26, 6.282], [1.953, 1.715, 10.573], [2.052, 9.628, 10.871], [1.318, 0.357, 6.219], [1.547, 7.996, 7.009], [1.623, 3.132, 9.887], [3.457, 4.418, 12.822], [1.317, 4.184, 11.082], [7.268, 7.373, 5.924], [4.265, 6.544, 6.606], [4.955, 6.687, 12.374], [5.257, 3.793, 6.617], [1.049, 0.831, 7.756], [6.358, 7.402, 11.797], [5.643, 7.14, 5.963], [7.098, 10.354, 5.688], [4.65, 2.418, 10.557], [4.007, 8.225, 10.144], [0.276, 7.023, 7.292], [9.754, 10.208, 10.983], [7.621, 6.677, 12.355], [0.198, 2.971, 9.093], [8.124, 0.929, 5.026], [10.422, 7.07, 10.744], [5.146, 8.212, 18.086], [0.418, 1.905, 23.543], [0.419, 7.16, 23.541], [5.671, 3.058, 23.965], [1.374, 8.835, 15.048], [4.295, 1.376, 16.482], [9.172, 8.31, 23.966], [9.17, 9.745, 22.437], [3.963, 9.424, 19.288], [6.094, 1.854, 19.808], [2.164, 8.308, 23.967], [7.418, 7.162, 23.546], [7.418, 0.656, 21.957], [3.918, 0.656, 21.955], [2.169, 4.494, 22.444], [5.669, 8.309, 23.974], [9.169, 5.868, 23.915], [5.557, 4.216, 20.279], [0.641, 0.683, 18.284], [2.108, 9.699, 20.339], [6.519, 9.137, 16.708], [0.339, 5.165, 19.87], [7.528, 0.413, 19.736], [9.469, 9.95, 20.234], [7.422, 3.382, 22.15], [3.919, 5.907, 21.959], [0.422, 5.899, 21.962], [2.211, 4.785, 20.291], [0.42, 3.373, 22.152], [3.918, 7.158, 23.546], [5.666, 0.618, 23.911], [2.168, 9.743, 22.436], [9.621, 3.427, 12.446], [0.419, 8.623, 22.143], [2.172, 5.866, 23.916], [5.67, 4.498, 22.44], [7.239, 4.856, 18.086], [4.22, 2.555, 19.97], [2.235, 1.316, 16.386], [5.668, 9.746, 22.442], [9.172, 4.496, 22.444], [7.435, 3.506, 19.468], [3.769, 3.181, 18.108], [8.823, 2.034, 20.302], [2.729, 4.391, 14.877], [5.755, 9.697, 20.353], [2.167, 3.055, 23.973], [3.939, 2.763, 14.901], [3.919, 3.381, 22.155], [4.12, 0.662, 18.453], [7.529, 9.518, 18.339], [1.804, 2.648, 17.898], [2.206, 2.095, 19.956], [9.168, 0.615, 23.91], [3.92, 8.63, 22.157], [0.418, 0.649, 21.958], [10.19, 0.779, 14.897], [1.756, 4.255, 16.655], [7.418, 5.908, 21.962], [7.337, 7.553, 15.969], [0.644, 8.877, 19.018], [9.169, 3.057, 23.97], [5.667, 5.867, 23.914], [2.436, 8.409, 18.243], [7.419, 1.912, 23.539], [0.183, 1.452, 20.07], [7.418, 8.63, 22.155], [2.167, 0.613, 23.908], [3.918, 1.908, 23.54], [0.78, 10.35, 16.14], [8.937, 4.723, 20.37], [10.256, 8.988, 17.234], [4.519, 2.265, 12.742], [8.353, 10.47, 11.745], [6.479, 4.978, 15.578], [0.202, 3.376, 18.89], [7.996, 1.861, 18.032], [4.825, 10.095, 15.815], [0.995, 4.768, 13.821], [3.615, 8.498, 14.133], [7.4, 7.097, 19.54], [3.592, 5.977, 18.151], [8.16, 2.817, 15.367], [5.976, 2.392, 16.592], [10.011, 7.098, 15.632], [8.819, 1.652, 13.673], [7.495, 0.303, 15.854], [7.812, 4.581, 10.837], [0.072, 6.928, 19.053]]}, "structure_after_r2SCAN": {"cell_angstrom": [10.5, 10.5, 29.0], "elements": "O O O O O O Si O O O O Si O Si O O O O O O Si Si O O O Si O O Si Si O O Si O O O Si Si O O O Si O Si O Si O O O O O Si Si Si O O Si Si O Si O Si O Si O O O Si O O O Si O Hf Hf O O Hf O Hf Hf O O Hf O O Hf O O O O O Hf Hf Hf O O O O O O Hf O Hf O O O Hf O Hf O Hf Hf Hf O O Hf O O O O O O Hf O O O O O O O O Hf O O O Hf Hf O O Hf Hf O O Dy O Ba O O O O Ba Ba Ba O O Ba Dy O Ba O", "tags": "01110010100100101010101110010100001011001011010001100111001001001101110112221122112222222111111122212222122211122111112121111222112112212122211111111111111111111", "positions_angstrom": [[5.513, 0.102, 5.339], [9.692, 0.518, 9.55], [3.851, 6.029, 15.187], [6.35, 7.171, 10.125], [1.048, 9.253, 6.103], [4.401, 6.578, 8.228], [4.337, 3.575, 9.499], [0.268, 1.223, 5.298], [6.358, 1.162, 12.482], [9.171, 1.807, 7.284], [7.974, 6.078, 5.17], [7.467, 2.063, 16.171], [6.774, 4.021, 6.148], [9.333, 6.546, 7.912], [6.12, 9.03, 12.027], [2.059, 8.61, 8.417], [9.901, 8.628, 10.839], [5.366, 3.629, 8.23], [9.492, 6.478, 9.503], [2.837, 3.448, 8.79], [5.149, 7.656, 9.154], [8.251, 4.642, 5.949], [4.561, 4.988, 10.337], [10.147, 6.072, 11.915], [5.907, 4.224, 12.51], [6.03, 10.327, 8.354], [4.247, 4.987, 6.186], [6.414, 0.118, 9.897], [10.263, 1.562, 8.437], [2.417, 8.416, 9.959], [8.074, 7.434, 7.357], [4.642, 2.486, 5.931], [9.298, 1.867, 5.664], [9.106, 3.44, 5.227], [0.251, 0.433, 12.003], [2.879, 0.58, 5.838], [6.704, 10.459, 11.503], [0.265, 4.561, 12.294], [4.71, 0.629, 7.813], [7.489, 8.835, 5.243], [2.925, 0.721, 12.79], [4.408, 0.924, 6.223], [1.512, 7.162, 10.46], [1.857, 0.57, 11.643], [7.22, 0.104, 7.3], [4.659, 5.118, 11.984], [5.75, 8.758, 8.116], [9.016, 5.047, 7.338], [2.831, 7.26, 6.282], [1.908, 1.773, 10.574], [2.064, 9.692, 10.822], [1.318, 0.357, 6.219], [1.547, 7.996, 7.009], [1.597, 3.175, 9.863], [3.374, 4.471, 12.662], [1.252, 4.276, 10.992], [7.268, 7.373, 5.924], [4.265, 6.544, 6.606], [4.918, 6.719, 12.303], [5.257, 3.793, 6.617], [1.049, 0.831, 7.756], [6.339, 7.421, 11.787], [5.643, 7.14, 5.963], [7.098, 10.354, 5.688], [4.633, 2.425, 10.532], [4.004, 8.241, 10.132], [0.276, 7.023, 7.292], [9.735, 10.226, 10.963], [7.576, 6.678, 12.374], [0.192, 2.988, 9.04], [8.124, 0.929, 5.026], [10.413, 7.103, 10.723], [5.142, 8.404, 17.623], [0.352, 2.043, 23.15], [0.353, 7.298, 23.149], [5.605, 3.196, 23.572], [1.333, 8.986, 14.702], [4.272, 1.577, 16.295], [9.106, 8.447, 23.573], [9.103, 9.883, 22.045], [3.931, 9.48, 18.937], [6.03, 1.986, 19.434], [2.098, 8.445, 23.575], [7.352, 7.299, 23.154], [7.352, 0.794, 21.564], [3.852, 0.793, 21.562], [2.103, 4.632, 22.052], [5.603, 8.447, 23.581], [9.103, 6.005, 23.522], [5.454, 4.341, 19.908], [0.594, 0.809, 17.942], [2.071, 9.83, 19.959], [6.523, 9.357, 16.314], [0.27, 5.313, 19.466], [7.468, 0.578, 19.373], [9.398, 10.079, 19.857], [7.356, 3.52, 21.757], [3.853, 6.045, 21.567], [0.356, 6.036, 21.569], [2.138, 4.928, 19.882], [0.354, 3.51, 21.76], [3.852, 7.296, 23.153], [5.6, 0.756, 23.519], [2.102, 9.88, 22.044], [9.549, 3.488, 12.294], [0.352, 8.76, 21.75], [2.105, 6.003, 23.523], [5.604, 4.636, 22.048], [7.127, 5.066, 17.772], [4.144, 2.607, 19.698], [2.228, 1.484, 16.115], [5.602, 9.884, 22.049], [9.106, 4.634, 22.051], [7.344, 3.68, 19.13], [3.745, 3.239, 17.82], [8.736, 2.192, 19.976], [2.708, 4.554, 14.723], [5.722, 9.796, 19.959], [2.101, 3.192, 23.58], [3.884, 2.949, 14.746], [3.853, 3.518, 21.763], [4.046, 0.747, 18.194], [7.522, 9.738, 17.921], [1.748, 2.806, 17.62], [2.112, 2.238, 19.633], [9.102, 0.753, 23.517], [3.854, 8.767, 21.764], [0.352, 0.786, 21.565], [10.221, 1.005, 14.69], [1.764, 4.505, 16.507], [7.352, 6.046, 21.569], [7.345, 7.796, 15.549], [0.612, 8.985, 18.687], [9.103, 3.195, 23.577], [5.601, 6.005, 23.522], [2.402, 8.397, 17.949], [7.353, 2.05, 23.146], [0.079, 1.596, 19.703], [7.352, 8.767, 21.762], [2.101, 0.751, 23.516], [3.852, 2.046, 23.148], [0.804, 10.502, 15.853], [8.878, 4.874, 19.982], [10.26, 9.124, 16.897], [4.502, 2.293, 12.718], [8.331, 10.461, 11.714], [6.518, 5.237, 15.207], [0.097, 3.49, 18.545], [7.956, 2.054, 17.715], [4.843, 10.363, 15.49], [0.927, 4.812, 13.725], [3.632, 8.537, 14.103], [7.504, 7.324, 19.173], [3.803, 5.982, 17.996], [8.163, 3.096, 15.113], [5.949, 2.614, 16.283], [10.007, 7.237, 15.314], [8.705, 1.717, 13.559], [7.508, 0.601, 15.429], [7.743, 4.59, 10.766], [-0.12, 7.089, 18.711]]}, "notes_on_the_results": {"known_limit": "Where our DFT code holds a lanthanide's 4f shell in the core, it uses pslibrary's PAW files with an added f projector. That projector was set by agreement with VASP, so a repeat in VASP isn't wholly independent. "}, "run_times": ["melt and quench of 2 cells with the learned potential PET-MAD, 64 runs (161 atoms): 2,192 to 5,043 s each on 4 vCPUs (AMD EPYC, Intel Xeon).", "r²SCAN relaxation in our DFT code, 128 runs (161 atoms): 113 to 1,314 s each on 16 vCPUs (AMD EPYC, Intel Xeon).", "HSE06 single point in our DFT code, 4 runs (161 atoms): 537 to 1,134 s each on 16 vCPUs (AMD EPYC, Intel Xeon)."]}